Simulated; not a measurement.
{"formula": "YSc3Pd8Sn4", "space_group": "R-3m", "property": "optical response and colour of a metal", "method": {"name": "r²SCAN", "program": "dft", "known_error": "In our tests on 21 metals, its reflectance near 633 nm missed the measured one by 4 percentage points in the median, but by 19 to 28 in copper, TiN and AuAl₂, and in an earlier test by 38 in VN."}, "notes": ["The spectrum is that of independent particles, without local fields or spin–orbit coupling. The free electrons' damping isn't calculated, but taken as 0.1 eV. The transitions between bands are smeared by 0.1 eV, and their lifetimes, which would smooth peaks and dips, are left out.", "A reflectance is a flat surface's at normal incidence, and the colour is that of its mirror reflection in daylight. They and ε are means over polarisations. The film is free-standing and has that mean ε, and the sunlight is AM1.5G. The sphere is far smaller than the wavelength, and a value for a range is a mean over photon energy. The dip is the lowest clear local minimum from 390 to 750 nm, and its place is only rough.", "The lowest plasmon is taken as the first energy at which ε₁ rises through zero with an ε₂ under 2, or under 5 if that zero is sharp. The strongest peak of energy loss can lie far higher. Over 8 eV ε₁ often grazes zero, so the plasmon can be many eV wide, and another zero could have counted. Its energy hasn't been tested against measurement."], "values": {"unscreened_plasma_energy_of_free_electrons_eV": 3.99, "least_unscreened_plasma_energy_over_polarisations_eV": 3.61, "polarisation_of_plasmon_and_onset": "across c", "lowest_plasmon_eV": 12.96, "interband_onset_eV": null, "reflectance_percent": {"450 nm": 33, "550 nm": 42, "633 nm": 54, "650 nm": 56}, "permittivity_at_633_nm": {"ε1": -4.5, "ε2": 12}, "dip_in_reflectance": {"wavelength_nm": 460, "reflectance_percent": 33}, "interband_ε2": {"0.5 eV": 57, "0.75 eV": 34, "1 eV": 20, "1.25 eV": 18, "1.5 eV": 23, "2 eV": 11, "3 eV": 9.8, "5 eV": 12}, "plasmonic_quality_−ε1/ε2_at_633_nm": 0.37, "colour_CIELAB": {"L*": 72, "a*": 6, "b*": 12, "C*": 14}, "sunlight_absorbed_by_an_opaque_piece_percent": 46, "daylight_through_a_10_nm_film_percent": 42, "width_of_hyperbolic_range_eV": 0.0, "absorption_of_a_small_sphere_in_water_um2_per_um3": {"400 to 700 nm": 20, "700 to 1350 nm": 6.7}, "mean_interband_ε2_from_800_to_2500_nm": 28}, "structure": {"cell": {"a": 4.639, "c": 46.386}, "sites": [["Y", "3a", 0, 0, 0], ["Sc", "3b", 0, 0, 0.5], ["Sc", "6c", 0, 0, 0.2474], ["Pd", "6c", 0, 0, 0.065], ["Pd", "6c", 0, 0, 0.1859], ["Pd", "6c", 0, 0, 0.3051], ["Pd", "6c", 0, 0, 0.4387], ["Sn", "6c", 0, 0, 0.1257], ["Sn", "6c", 0, 0, 0.3768]], "relaxed_in": "r²SCAN", "starting_structure": "a guess, made by putting other elements into another crystal's structure, and relaxing or resizing it with learned potentials"}, "ground_state": {"method": "r²SCAN", "program": "dft", "energy_above_hull_meV_per_atom": 6, "magnetic_order": "none"}, "notes_on_the_results": {"notes": ["The free electrons' plasma energy is 3.99 eV (4.2 across c and 3.6 along c). The plasmon is given for light polarised across c, where the crystal conducts best. That polarisation's ε₁ first rises through zero at 2.27 eV, but with an ε₂ of 9.2 that is too damped to count as a plasmon. The lowest zero that is sharp, or has little loss, is the plasmon at 12.96 eV.", "Up to 8 eV, the mean ε₂ of the transitions between bands has local peaks of 23 at 1.5 eV and 13 at 4.9 eV. For light polarised across c, the ε₂ of the transitions between bands is already over 1 at 0.3 eV, the lowest energy that is looked at, so no onset is given. A clear window, in which it stays under 1 just above the plasmon, is looked for only where the plasmon lies under 5 eV.", "At 633 nm, depending on the polarisation, it reflects 52% across c and 57% along c, a contrast of 5 points.", "Between 0.5 and 5 eV, a small sphere of it in water absorbs with its most prominent peak at 2.39 eV, where its cross-section for each volume is 24 μm² per μm³ and ε is −0.05 + 8.3i for the polarisation that absorbs most. By 5 eV that cross-section has risen further, to 42. The sphere's plasmon needs ε₁ near −3.5 and a small ε₂.", "From 1.28 eV to 1.56 eV, ε₁ is negative for one polarisation and positive for another, and that is the widest of several such stretches. But to count as hyperbolic it has to be larger in size than ε₂ in both, and no such range is 0.05 eV wide. Within that stretch it comes nearest at 1.46 eV, where ε is −2.9 + 25i across c and 2.3 + 21i along c."]}, "run_times": {"this_property": ["r²SCAN single point with independent-particle optics (16 atoms, 256 k-points, 269 bands, k·p interpolation between the k-points): 6.3 min on 4 vCPUs (AMD EPYC)."]}}